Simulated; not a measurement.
{"formula": "Ti2RhPd", "space_group": "P4/mmm", "property": "relaxed structure and formation energy", "method": {"name": "r²SCAN", "program": "dft", "known_error": "On alloys and other crystals with few anions or none in our tests, it missed measured formation enthalpies by 0.05 eV per atom and volumes by 1.5% on average. Its competing phases and elements may have used any of our builds. Put on one zero, their energies agreed within 0.13 meV per atom in nine of ten, but about one magnetic run in fifty ended in another state."}, "notes": ["A learned potential took the relaxation's first steps, and DFT finished it. No distortion of lower symmetry was looked for, except any that an order of spins or orbitals brings, so the crystal may be unstable against one.", "The hull is built from a list of measured and predicted phases of these elements, in the same method. Most of those were relaxed by a learned potential and then loosely by DFT, which in a few left the potential's cell as it was.", "In our tests the cohesive energies of 22 transition metals missed by 0.4 eV per atom on average, and a compound carries its elements' errors in proportion.", "The states at the Fermi level are averaged over about 0.1 eV.", "The formation energy is relative to ω-Ti (lower in r²SCAN than its usual form), fcc Rh and fcc Pd (ferromagnetic in r²SCAN, unlike the real metal; the moments lower that metal by about 10 meV per Pd atom).", "Our list of phases has no other structure of this formula, so none was compared.", "r²SCAN can give a metal moments that are too large, or that the real one lacks, and can choose the wrong order."], "structure": {"cell": {"a": 2.872, "c": 7.332}, "sites": [["Ti", "2g", 0, 0, 0.238], ["Rh", "1c", 0.5, 0.5, 0], ["Pd", "1d", 0.5, 0.5, 0.5]], "relaxed_in": "r²SCAN", "before_relaxation": {"source": "a calculated one from the Alexandria database", "space_group": "P4/mmm", "cell": {"a": 2.885, "c": 7.369}, "sites": [["Ti", "2g", 0, 0, 0.2384], ["Rh", "1c", 0.5, 0.5, 0], ["Pd", "1d", 0.5, 0.5, 0.5]]}}, "values": {"formation_energy_eV_per_atom": -0.666, "energy_above_hull_meV_per_atom": 30, "cohesive_energy_eV_per_atom": 5.39, "band_gap_eV": 0.0, "states_at_fermi_level_per_eV_per_atom": 0.81, "unenhanced_sommerfeld_coefficient_mJ_per_K2_per_mol_of_atoms": 1.91, "density_g_per_cm3": 8.38, "volume_Å3_per_atom": 15.12, "magnetic_order": "antiferromagnetic", "kind_of_order_is_decided_in_this_method": true, "net_moment_μB_per_formula_unit": 0.0, "dimensions_of_bonding": 3, "is_polar": false, "nearest_neighbours_Å": {"Ti–Rh": 2.68, "Ti–Pd": 2.8}, "neighbours": {"Ti": "4 Rh at 2.68 Å, 4 Pd at 2.80 Å and 4 Ti at 2.87 Å [cuboctahedron]", "Rh": "8 Ti at 2.68 Å and 4 Rh at 2.87 Å [cuboctahedron]", "Pd": "8 Ti at 2.80 Å and 4 Pd at 2.87 Å [cuboctahedron]"}, "shortest_distances_of_other_pairs_Å": {"Rh–Pd": 3.67}, "lowest_mixture_of_other_formulas": [{"formula": "Ti3Pd5", "space_group": "P4/mmm", "share_of_atoms": 0.4, "formation_energy_eV_per_atom": -0.63, "structure_is_from": "the Materials Project"}, {"formula": "Ti2Rh", "space_group": "I4/mmm", "share_of_atoms": 0.3, "formation_energy_eV_per_atom": -0.667, "structure_is_from": "the Materials Project"}, {"formula": "TiRh", "space_group": "Cmcm", "share_of_atoms": 0.3, "formation_energy_eV_per_atom": -0.814, "structure_is_by_analogy": true}], "energy_above_that_mixture_meV_per_atom": 30}, "run_times": {"relaxation_and_ground_state": ["The learned potential PET-MAD, first guess at the structure, which DFT may not use (4 atoms): 15 s on 4 vCPUs (AMD EPYC).", "r²SCAN single point, 13 runs: from 6 s (4 atoms, 726 k-points, light settings) to 42 s (8 atoms, 384 k-points, spin-polarised, light settings) on 4 vCPUs (AMD EPYC), summing to 3.7 min.", "r²SCAN relaxation, 2 runs (4 atoms, 600 k-points, spin-polarised, 7 steps): 18 s each on 4 vCPUs (AMD EPYC).", "r²SCAN relaxation, 2 runs (4 atoms, 3,468 k-points, spin-polarised): 21 s (5 steps) and 32 s (6 steps) on 16 vCPUs (AMD EPYC).", "r²SCAN single point, 4 runs (8 atoms, spin-polarised, light settings): from 24 s (400 k-points) to 29 s (384 k-points) on 4 vCPUs (AMD EPYC), summing to 1.8 min.", "r²SCAN single point with band energies (4 atoms, 3,468 k-points, bands at 329 k-points, spin-polarised): 19 s on 16 vCPUs (AMD EPYC).", "Together these used 44 vCPU-minutes."]}}